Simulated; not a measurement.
{"formula": "Zr3Ni3PdAs4", "space_group": "Pm", "property": "band gap", "method": {"name": "HSE06, without phonons or spin–orbit coupling", "program": "dft", "known_error": "In our tests HSE06 closed several narrow gaps, of up to 0.3 eV, and an optical one of 0.75 eV. A zero can also be false where the real crystal has a lower symmetry."}, "structure": {"cell": {"a": 6.489, "b": 3.839, "c": 7.338, "beta": 90.4}, "sites": [["Zr", "1a", 0, 0, 0], ["Zr", "1a", 0.4916, 0, 0.1403], ["Zr", "1b", 0.5439, 0.5, 0.514], ["Ni", "1a", 0.3982, 0, 0.7619], ["Ni", "1a", 0.8863, 0, 0.3765], ["Ni", "1b", 0.1741, 0.5, 0.2638], ["Pd", "1b", 0.6664, 0.5, 0.8853], ["As", "1a", 0.2491, 0, 0.4522], ["As", "1a", 0.7972, 0, 0.684], ["As", "1b", 0.2731, 0.5, 0.9267], ["As", "1b", 0.7962, 0.5, 0.2134]], "relaxed_in": "r²SCAN", "starting_structure": "a calculated one from the Open Quantum Materials Database"}, "values": {"band_gap_eV": 0.0}, "ground_state": {"method": "r²SCAN", "program": "dft", "energy_above_hull_meV_per_atom": 51, "band_gap_eV": 0.0, "magnetic_order": "none"}, "notes_on_the_results": {"notes": ["The valence and conduction bands overlap, by at least 0.39 eV."]}, "run_times": {"this_property": ["HSE06 single point with band energies (11 atoms, 105 k-points, bands at 14 k-points): 55 s on 16 vCPUs (AMD EPYC)."]}}